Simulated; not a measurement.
{"property": "formation energy and charge levels of a defect in a 2D semiconductor or insulator", "host": "monolayer MoSe₂ (2H)", "formula": "MoSe2", "defect": "an interstitial of Ni inside the layer", "symbol": "Ni_i", "series": ["Interstitials in monolayer MoSe₂, with what is put in changing", "Monolayers with Ni as an interstitial, with the host changing"], "method": "Plane-wave PAW DFT in our DFT code, on a free-standing monolayer that repeats only in its plane, with no symmetry and no vibrations. r²SCAN+rVV10 made 89 rough relaxations in a cell of 48 sites at one k-point, from different sites, remade bonds, random moves and net spins, and from the lowest neutral shapes among 120 relaxations in the learned potential PET-MAD and in another. r²SCAN+rVV10 relaxed the lowest few at each charge in the main cell of 108 sites at Γ, and HSE06, which has no dispersion here, relaxed the lowest few of those, and each charge's shape at the next. r²SCAN+rVV10 also tried HSE06's lowest. rev-vdW-DF2 relaxed only r²SCAN+rVV10's lowest, or failing that HSE06's. Each of these three functionals has its own lattice, which is held. Forces were brought under 0.025 eV/Å. The charges from −2 to +2 were tried. The screened hybrid is a single point on HSE06's structure. It is r²SCAN with a share of exact exchange that follows the sheet's calculated screening, from 6% at short range to 100% at long range. Spin–orbit coupling is only in the values that name it, which are single points with any moment along the normal. Each listed charge's lowest state in the main cell was tested by our DFT code's search for lower electronic states. A charged cell is corrected to a lone defect by our own form of the dielectric-slab correction (after Komsa and others, Phys. Rev. X 4, 031044), with r²SCAN+rVV10's static polarisabilities and the far atoms' potentials.", "lab_check_and_known_error": "This kind missed its lab check for levels, sites and ionisation energies, and passed it for the type of doping. The levels were measured by tunnelling in Mo and W dichalcogenides on substrates, while these sheets are free, and are themselves uncertain by 0.1 to 0.35 eV. With spin–orbit shifts added, HSE06's one-electron levels missed 21 measured depths by 0.30 eV on average (14% of the gap, against a mark of 10%), mostly by being shallower, and ordered 87% of clearly different pairs rightly. Its charge transition levels missed 12 by 0.29 eV (15%), the screened hybrid's by 0.27 (14%), and both ordered only 55% rightly. HSE06 had the measured type of doping in 24 of 26 cases, and the site, shape or spin in 10 of 14, some of them measured on thicker crystals, and two hosts' ionisation energies missed by 3% on average. Before doubtful measurements were set aside those were 25 of 29, 10 of 15 and, for three hosts, 6%. No formation energy was checked against a measurement. In r²SCAN+rVV10, and mostly in Mo and W dichalcogenides, a cell about twice as large moved formation energies and levels by 0.02 eV on average (under 1% of the mean energy or gap), though a shallow carrier's can move by 0.2. In that functional VASP repeated 49 formation energies to 0.02 eV on average (0.7% of their mean size), and 99 levels to under 0.01 eV (0.3% of the gap). In 59 cases from across this kind, a search with three times the starts found an HSE06 state that was over 0.1 eV lower (4% of a typical gap) at 10 of 195 charges, by up to 0.85 eV, though at none in a Mo or W dichalcogenide.", "definitions": "A defect counts as named while its guests stay near their sites and no other atom leaves its own by most of a bond. Other defects of the same atoms, such as swaps, weren't searched in full. Charge transition levels are thermodynamic, between the lowest shapes and spins found at each charge, and include the weakly screened energy of charging a sheet in vacuum. Of the band gaps, only the screened hybrid's and G₀W₀'s have that energy too, so a level just beyond another method's edge (a negative depth) can be inside a free sheet's gap. The screened hybrid's depths can be a few tenths of an eV too large, as its gap is mostly wider than G₀W₀'s and lacks spin–orbit coupling. A substrate or a dielectric would narrow the gap, and make donors and acceptors shallower. A carrier spreads over the cell if its mean weight on the outer half of the atoms is over 60% of that on all. A charge that is only such a carrier isn't counted, and a method that doesn't hold a charge has no value for its levels. A defect that is positive at mid-gap acts as a donor, and one that is negative as an acceptor, while a neutral one may still be a deep trap. There two charges are given where a level lies within 0.1 eV, and a neutral defect's spread carrier counts as given up. The screening length is 2π times the in-plane polarisability. One-electron levels are Kohn–Sham eigenvalues above that method's valence band, aligned by the far atoms with no charge correction. They're among the ten bands on either side of the last filled one, less those that spread over the cell. Without spin or spin–orbit coupling each holds two electrons. HSE06's solid reservoirs have r²SCAN+rVV10's cells, which are scaled to its own minimum unless they hold layers, chains or molecules. In a limit that is rich in one of the host's elements, the monolayer sets the other's, and no further compound is considered. A method in which the monolayer is unstable against its elements has no such limits. Heights count from the bent sheet, and nearest atoms are in Å from the defect's middle, with z along the normal. Moments are Hirshfeld's. A small v is a vacancy.", "notes": ["The functionals differ over magnetic metals, and HSE06 suits them least, so formation energies from metallic Ni are less sure, though the levels don't rest on that. In HSE06, r²SCAN+rVV10 and rev-vdW-DF2 that metal has 0.9, 0.7 and 0.6 μB, and a cohesion of 3.4, 4.8 and 4.9 eV an atom.", "In HSE06 and r²SCAN+rVV10 neutral Ni_i is metastable, since the same atoms are lower as another defect, which is described at the end. No barrier between them was calculated, and no other neutral value is of that form.", "In HSE06 the level to the charge +2 lies well inside the valence band, and isn't listed.", "In HSE06 the level to the charge -2 lies well inside the conduction band, and isn't listed.", "In the screened hybrid the charge +1 is stable over less than 0.15 eV, which is within the method's error.", "In HSE06 the charge -1 is stable over less than 0.15 eV, which is within the method's error."], "host_values": {"lattice_constants_Å": {"HSE06": [3.281], "r²SCAN+rVV10": [3.304], "rev-vdW-DF2": [3.304]}, "bonds_in_HSE06_Å": {"Mo–Se": [2.51]}, "band_gap_eV": {"HSE06": 1.98, "screened hybrid": 2.44, "r²SCAN+rVV10": 1.57, "rev-vdW-DF2": 1.49, "r²SCAN+rVV10 with spin–orbit coupling": 1.46, "G₀W₀ from r²SCAN, on HSE06's structure": 2.18}, "valence_band_from_the_vacuum_eV": {"HSE06": -5.72, "screened hybrid": -5.99, "r²SCAN+rVV10": -5.58, "rev-vdW-DF2": -5.53, "r²SCAN+rVV10 with spin–orbit coupling": -5.48}, "static_screening_length_in_r²SCAN+rVV10_Å": 49.5, "carriers_trapped_by_the_perfect_sheet": {"about": "In the same cells and methods, the sheet with no defect was searched for a pair of holes or of electrons that traps itself, from joined atoms and broken bonds, and in HSE06 for a single carrier, from a few distortions. A positive depth means that they are lower trapped than in the band, and a negative one that the state is metastable. No barrier to trapping was calculated, and none of this was checked against a measurement.", "states": [{"carriers": "an electron", "structure_in_HSE06": "No bond is made or broken. The largest moment is 0.53 μB, on Mo.", "transition": "(0/-1)", "below_the_conduction_band_eV": {"HSE06": -0.29, "screened hybrid": -0.07}}]}, "formation_energy_eV_per_formula_unit": {"HSE06": -2.31, "r²SCAN+rVV10": -2.05, "rev-vdW-DF2": -1.85}}, "formation_energy_when_neutral_eV": {"caution": "Some of these results are doubtful; see the notes after them.", "from fcc Ni": {"HSE06": 2.41, "r²SCAN+rVV10": 2.32, "rev-vdW-DF2": 2.26}, "notes_on_the_results": {"caution": ["At the charge 0 the same atoms were 0.6 eV lower as another defect, in HSE06, which isn't counted."]}}, "energy_released_as_the_free_neutral_atom_joins_the_sheet_eV": {"HSE06": 0.96, "r²SCAN+rVV10": 2.52, "rev-vdW-DF2": 2.62}, "charge_with_the_Fermi_level_at_mid_gap": {"HSE06": "0", "screened hybrid": "0", "r²SCAN+rVV10": "0", "rev-vdW-DF2": "0"}, "charges_stable_within_the_gap": {"HSE06": [0, -1], "screened hybrid": [1, 0, -1]}, "charge_transition_levels": [{"transition": "(+1/0)", "caution": "Some of these results are doubtful; see the notes after them.", "from_the_vacuum_eV": {"HSE06": -5.93, "screened hybrid": -5.94}, "above_the_valence_band_eV": {"HSE06": -0.2, "screened hybrid": 0.04}, "below_the_conduction_band_eV": {"HSE06": 2.18, "screened hybrid": 2.39}, "notes_on_the_results": {"caution": ["At the charge +1 the same atoms were 0.4 eV lower as another defect, in r²SCAN+rVV10's rough search, which isn't counted. At the charge 0 the same atoms were 0.6 eV lower as another defect, in HSE06, which isn't counted."]}}, {"transition": "(0/-1)", "caution": "Some of these results are doubtful; see the notes after them.", "from_the_vacuum_eV": {"HSE06": -3.87, "screened hybrid": -3.88, "r²SCAN+rVV10": -3.94, "rev-vdW-DF2": -3.95, "r²SCAN+rVV10 with spin–orbit coupling": -3.94}, "above_the_valence_band_eV": {"HSE06": 1.85, "screened hybrid": 2.11, "r²SCAN+rVV10": 1.64, "rev-vdW-DF2": 1.59, "r²SCAN+rVV10 with spin–orbit coupling": 1.54}, "below_the_conduction_band_eV": {"HSE06": 0.13, "screened hybrid": 0.33, "r²SCAN+rVV10": -0.07, "rev-vdW-DF2": -0.09, "r²SCAN+rVV10 with spin–orbit coupling": -0.08}, "notes_on_the_results": {"caution": ["At the charge 0 the same atoms were 0.6 eV lower as another defect, in HSE06, which isn't counted."]}}], "agreement_of_the_methods": "HSE06, r²SCAN+rVV10 and rev-vdW-DF2 agree on the sign of the formation energy from the elements, and span 0.15 eV, or 6% of the largest. HSE06, screened hybrid, r²SCAN+rVV10 and rev-vdW-DF2 agree on its charge at mid-gap. From the vacuum, the 2 functionals' (+1/0) levels span 0.01 eV, or 1% of HSE06's gap. From the vacuum, the 4 functionals' (0/-1) levels span 0.08 eV, or 4% of HSE06's gap.", "states": [{"charge": 1, "method": "HSE06", "net_spin_μB": 1, "structure": "One Ni lies 0.76 Å from the sheet's middle plane, in a hollow, with 3 Se at 2.27 Å and 3 Mo at 2.31 Å.", "largest_moments_μB": ["Mo 0.27", "Mo 0.27", "Mo 0.27", "Ni -0.14"], "Bader_charges_e": ["Ni -0.03"], "one_electron_levels_in_the_gap_eV": {"HSE06": ["1.48 (×2): up, empty, 67% on Mo, 24% on Se, 10% on Ni", "0.42: down, empty, 60% on Mo, 33% on Se, 7% on Ni", "1.63 (×2): down, empty, 71% on Mo, 24% on Se, 5% on Ni"]}, "charge_correction_eV": 0.72, "nearest_atoms": ["Ni 0.00 0.00 -0.88", "Se 1.78 1.03 -1.85", "Se -1.78 1.03 -1.85", "Se 0.00 -2.06 -1.85", "Mo 1.90 -1.10 -0.16", "Mo 0.00 2.19 -0.16", "Mo -1.90 -1.10 -0.16", "Se 1.61 0.93 1.41", "Se -1.61 0.93 1.41", "Se 0.00 -1.86 1.41"]}, {"charge": 0, "method": "HSE06", "net_spin_μB": 0, "structure": "One Ni lies 0.97 Å from the sheet's middle plane, in a hollow, with 3 Se at 2.25 Å and 3 Mo at 2.31 Å. The sheet bends by 0.2 Å across the cell.", "Bader_charges_e": ["Ni -0.10"], "one_electron_levels_in_the_gap_eV": {"HSE06": ["1.77 (×2): empty, 73% on Mo, 23% on Se"], "r²SCAN+rVV10 with spin–orbit coupling": ["1.28 (×4): empty"]}, "nearest_atoms": ["Ni 0.00 0.00 -1.13", "Se -1.83 1.05 -1.91", "Se 1.83 1.06 -1.91", "Se 0.00 -2.11 -1.91", "Mo 0.00 2.12 -0.22", "Mo -1.84 -1.06 -0.22", "Mo 1.84 -1.06 -0.22", "Se 1.61 0.93 1.38", "Se -1.61 0.93 1.38", "Se 0.00 -1.86 1.38"]}, {"charge": -1, "method": "HSE06", "net_spin_μB": 1, "structure": "One Ni lies 0.96 Å from the sheet's middle plane, in a hollow, with 3 Se at 2.23 Å and 3 Mo at 2.34 Å. The sheet bends by 0.1 Å across the cell.", "largest_moments_μB": ["Mo 0.28", "Mo 0.26", "Mo 0.26", "Mo 0.20", "Mo 0.11", "Mo -0.08", "Mo -0.07"], "Bader_charges_e": ["Ni -0.07"], "one_electron_levels_in_the_gap_eV": {"HSE06": ["1.27: up, filled, 70% on Mo, 24% on Se, 6% on Ni", "1.79: up, empty, 73% on Mo, 23% on Se", "0.20: down, filled, 64% on Mo, 31% on Se, 5% on Ni", "1.88: down, empty, 74% on Mo, 23% on Se"], "r²SCAN+rVV10 with spin–orbit coupling": ["0.09: filled", "1.18: filled", "1.31: empty", "1.38: empty"]}, "charge_correction_eV": 0.72, "nearest_atoms": ["Ni 0.00 0.00 -1.12", "Se -1.83 1.01 -1.90", "Se -0.03 -2.09 -1.90", "Se 1.82 1.04 -1.89", "Mo -0.02 2.15 -0.20", "Mo -1.87 -1.08 -0.21", "Mo 1.86 -1.09 -0.20", "Se 1.59 0.91 1.38", "Se -1.61 0.92 1.39", "Se -0.01 -1.86 1.39"]}], "lowest_neutral_shapes_of_the_search": [{"method": "r²SCAN+rVV10, roughly, in the small cell", "above_the_lowest_eV": 0.0, "net_spin_μB": 0, "structure": "One Ni lies 0.91 Å from the sheet's middle plane, in a hollow, with 3 Se at 2.26 Å and 3 Mo at 2.29 (×2) and 2.31 Å."}, {"method": "r²SCAN+rVV10, roughly, in the small cell", "above_the_lowest_eV": 1.67, "net_spin_μB": 0, "structure": "One Mo lies 0.63 Å along the normal and 0.95 Å sideways from a site of Mo, with 1 Ni at 2.22 Å, 6 Se at 2.43 (×2), 2.68, 2.75 (×2) and 2.95 Å and 4 Mo at 2.74 (×2), 3.56 and 3.58 Å. From it, that site's other neighbours are 1 Se at 4.40 Å. One Ni lies 0.91 Å along the normal and 0.59 Å sideways from a site of Mo, with 4 Se at 2.19, 2.33 (×2) and 2.55 Å and 3 Mo at 2.22, 2.87 and 2.89 Å. The sheet bends by 0.2 Å across the cell."}, {"method": "r²SCAN+rVV10, roughly, in the small cell", "above_the_lowest_eV": 1.86, "net_spin_μB": 0, "structure": "One Mo lies in the sheet's middle plane, in a hollow, with 1 Ni at 2.32 Å, 6 Se at 2.48 (×2), 2.59 (×2) and 2.68 (×2) Å and 3 Mo at 2.49, 2.52 and 3.65 Å. One Ni lies 1.17 Å sideways from a site of Mo, with 4 Se at 2.25 (×2) and 2.39 (×2) Å and 3 Mo at 2.32, 2.55 and 2.59 Å. From it, that site's other neighbours are 2 Se at 3.67 Å. Of the host's atoms, these have drawn together: Mo–Mo from 3.30 to 2.95 Å."}], "the_same_neutral_atoms_as_another_defect": {"lower_by_eV": {"HSE06": 0.58, "r²SCAN+rVV10": 0.32}, "method": "HSE06", "net_spin_μB": 0, "structure": "One Ni lies 0.99 Å beyond the sheet's outer plane of atoms, in line with a site of Mo along the normal, with 3 Se at 2.22 Å and 1 Mo at 2.59 Å."}, "run_times": ["r²SCAN+rVV10 single point in our DFT code (48 atoms): 16 s on 4 vCPUs (AMD EPYC).", "r²SCAN+rVV10 rough relaxations of the search, up to eight in turn, in our DFT code, 17 runs (49 atoms): 65 to 2,612 s each on 4 vCPUs (AMD EPYC, Intel Xeon).", "relaxations with a learned potential, and not DFT (49 atoms): 5 s on one shared H100.", "relaxations with the learned potential PET-MAD, and not DFT (49 atoms): 120 s on 16 vCPUs (AMD EPYC).", "r²SCAN+rVV10 single point in our DFT code, 6 runs (108 to 109 atoms): 37 to 445 s each on 16 vCPUs (AMD EPYC, Intel Xeon).", "r²SCAN+rVV10 relaxation in our DFT code, 8 runs (109 atoms): 45 to 314 s each on 16 vCPUs (AMD EPYC, Intel Xeon).", "HSE06 single point in our DFT code (108 atoms): 18 s on one H200.", "HSE06 relaxation in our DFT code, 5 runs (109 atoms): 15 to 28 s each on one H200.", "HSE06 relaxation in our DFT code, 2 runs (109 atoms): 399 to 427 s each on 16 vCPUs (AMD EPYC, Intel Xeon).", "HSE06 relaxation in our DFT code, 4 runs (109 atoms): 17 to 38 s each on one H100.", "r²SCAN+rVV10 search for a lower electronic state in our DFT code, 6 runs (109 atoms): 289 to 1,086 s each on 16 vCPUs (AMD EPYC, Intel Xeon).", "HSE06 search for a lower electronic state in our DFT code, 4 runs (109 atoms): 60 to 128 s each on one H200.", "HSE06 search for a lower electronic state in our DFT code, 2 runs (109 atoms): 66 to 92 s each on one H100.", "screened hybrid single point in our DFT code (108 atoms): 23 s on one H200.", "screened hybrid single point with a search for a lower electronic state in our DFT code (109 atoms): 62 s on one H100.", "rev-vdW-DF2 single point in our DFT code (108 atoms): 30 s on 16 vCPUs (AMD EPYC).", "rev-vdW-DF2 relaxation with a search for a lower electronic state in our DFT code, 5 runs (109 atoms): 61 to 423 s each on 16 vCPUs (AMD EPYC, Intel Xeon).", "r²SCAN+rVV10 spin–orbit single point in our DFT code (108 atoms): 14 s on one H200.", "r²SCAN+rVV10 spin–orbit single point with a search for a lower electronic state in our DFT code (109 atoms): 23 s on one H100.", "screened hybrid single point with a search for a lower electronic state in our DFT code, 3 runs (109 atoms): 47 to 164 s each on one H200.", "r²SCAN+rVV10 spin–orbit single point with a search for a lower electronic state in our DFT code, 2 runs (109 atoms): 23 to 54 s each on one H200.", "screened hybrid single point with a search for a lower electronic state in our DFT code (109 atoms): 3,353 s on 32 vCPUs (AMD EPYC).", "r²SCAN+rVV10 spin–orbit single point with a search for a lower electronic state in our DFT code (109 atoms): 986 s on 32 vCPUs (Intel Xeon)."]}